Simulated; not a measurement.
{"formula": "BiAm3O3", "space_group": "C2/m", "property": "orbital make-up of the electronic states", "method": {"name": "r²SCAN, with Löwdin's projections of the states", "program": "our DFT code", "known_error": "In our tests on 61 crystals, our DFT code and VASP agreed within 0.05 eV on a centre and 1 point on a share nine times in ten, but another choice of orbitals often changes a share by 10 to 60% of itself, and typically moves a centre by 0.1 eV, or by 0.3 for an early metal's d and 0.7 for a metal's p."}, "notes": ["Our DFT code projects the states on free atoms' orbitals, made orthogonal by Löwdin's method, and our own script averages over energy, so counts and shares are approximate.", "A shell's centre is the mean energy of the middle 80% of its filled states, over all its element's atoms, and its marks are the means around their 10% and 90% points. Its count includes its share of the bonds, so a formally empty shell has one too.", "What a shell has below the lowest energy that is counted, as in the 2s bands of N, O and F, is left out, so its count can be short.", "Energies are from the Fermi level, and states are counted down to −12 eV, or −17 for Bi 6s. A shell may have gaps between its marks, so its centre is a mean and needn't be a level. Weight in a distant band can pull a mark far out, and the centre too.", "In reality the 5f states of Am are much changed by spin–orbit coupling and by correlation, which are left out, so their figures are only a rough guide.", "Densities of states are of both spins, and are converged to about 5%, except beside narrow peaks and in dips. Those at the Fermi level are averaged over about 0.1 eV, so beside a steep edge they take in its tail.", "The rest of the states lies in shells that aren't named, such as most elements' outer s, or in no orbital, as between the atoms. Most metals' empty p shells aren't projected on, so their neighbours' counts and shares take in part of that weight.", "The d shell of Am is wide enough to take in part of the neighbours' states, so its weight in the filled states and at the Fermi level can be too high.", "These states are calculated without spin–orbit coupling, which would split Bi 6p.", "The remaining notes are on the crystal's structure and ground state.", "Nearly all the compounds of Am from which the hull is built are copies of like elements' compounds, so a missing competing phase is likelier than usual.", "A partly filled 5f shell has several states in r²SCAN, and a calculation can end in one that is up to 0.1 eV per atom above the lowest, with another gap and another ranking of the magnetic orders. In our tests, r²SCAN's volumes for metals with moments on americium ran from 4 to 15% too large. In our tests against measurement, r²SCAN bound trivalent americium too weakly, by about 0.8 eV for each Am atom, and tetravalent by 0.4. So it can make americium divalent where it really isn't.", "The ground state's moments on americium are the spins alone, without the orbital moments that spin–orbit coupling brings. In trivalent americium, the usual kind, the orbital moment cancels the spin, so americium may really have no moment.", "DFT can miss strong correlation in the 5f bands of americium, so the real states at the Fermi level may be quite different.", "Without a U, r²SCAN can turn an insulating oxide or halide with moments into a metal.", "r²SCAN can give a metal moments that are too large, or that the real one lacks, and can choose the wrong order."], "values": {"filled_shells": {"Bi 6s": {"electrons_per_atom": 1.5, "centre_eV": -10.5, "lower_mark_eV": -10.9, "upper_mark_eV": -8.7}, "Bi 6p": {"electrons_per_atom": 3.4, "centre_eV": -1.83, "lower_mark_eV": -3.1, "upper_mark_eV": -0.6}, "Am 6d": {"electrons_per_atom": 1.4, "centre_eV": -3.97, "lower_mark_eV": -7.5, "upper_mark_eV": -0.8}, "Am 5f": {"electrons_per_atom": 6.4, "centre_eV": -0.8, "lower_mark_eV": -2.0, "upper_mark_eV": -0.4}, "O 2p": {"electrons_per_atom": 4.7, "centre_eV": -4.62, "lower_mark_eV": -5.5, "upper_mark_eV": -3.6}}, "states_at_the_fermi_level_per_eV_per_atom": 0.62, "mean_states_per_eV_per_atom_in_ranges_from_the_fermi_level": {"−1.5 to 0 eV": 1.93, "−0.3 to 0 eV": 0.83, "0 to 0.3 eV": 0.64, "0 to 1.5 eV": 0.29}, "shares_at_the_fermi_level_percent": {"Am 5f": 73, "Bi 6p": 10, "Am 6d": 7, "O 2p": 7, "Bi 6s": 1, "the rest": 3}, "states_at_the_fermi_level_per_eV_per_atom_of_its_element": {"Bi 6s": 0.029, "Bi 6p": 0.43, "Am 6d": 0.1, "Am 5f": 1.06, "O 2p": 0.096}}, "structure": {"cell": {"a": 13.91, "b": 3.895, "c": 12.279, "beta": 119.42}, "sites": [["Bi", "4i", 0.1159, 0, 0.1735], ["Am", "4i", 0.1538, 0, 0.7026], ["Am", "4i", 0.3784, 0, 0.0645], ["Am", "4i", 0.3716, 0, 0.5965], ["O", "4i", 0.1708, 0, 0.5213], ["O", "4i", 0.1937, 0, 0.9047], ["O", "4i", 0.4383, 0, 0.3016]], "relaxed_in": "r²SCAN", "starting_structure": "a guess, made by putting other elements into another crystal's structure, with its cell estimated from like compounds, by learned potentials and a fit to DFT's volumes"}, "ground_state": {"method": "r²SCAN", "program": "our DFT code", "energy_above_hull_meV_per_atom": 0, "magnetic_order": "ferromagnetic"}, "notes_on_the_results": {"notes": ["Within 1.5 eV of the Fermi level the density of states, per eV and atom and averaged over about 0.1 eV, is highest (4.34) at −0.75 eV. It stays above half of that from −0.97 to −0.48 eV. Within 1.5 eV of the Fermi level it is lowest (0.025) at the upper end of that range.", "The remaining notes are on the crystal's structure and ground state.", "Spin–orbit coupling takes the ground state's density of states at the Fermi level from 0.62 to 0.76 per eV per atom."]}, "run_times": {"this_property": ["Our DFT code, r²SCAN single point with density of states (14 atoms, 10×10×10 k-mesh, 18×18×18 k-mesh for the density of states, spin-polarised): 7.9 min on 16 vCPUs (AMD EPYC)."]}}